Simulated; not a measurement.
{"formula": "YMgAlGe2", "space_group": "P3m1", "property": "relaxed structure and formation energy", "method": {"name": "r²SCAN", "program": "dft", "known_error": "On alloys and other crystals with few anions or none in our tests, it missed measured formation enthalpies by 0.05 eV per atom and volumes by 1.5% on average. Its competing phases and elements may have used any of our builds. Put on one zero, their energies agreed within 0.13 meV per atom in nine of ten, but about one magnetic run in fifty ended in another state."}, "notes": ["A learned potential took the relaxation's first steps, and DFT finished it. No distortion of lower symmetry was looked for, except any that an order of spins or orbitals brings, so the crystal may be unstable against one.", "The hull is built from a list of measured and predicted phases of these elements, in the same method. Most of those were relaxed by a learned potential and then loosely by DFT, which in a few left the potential's cell as it was.", "In our tests the cohesive energies of 22 transition metals missed by 0.4 eV per atom on average, and a compound carries its elements' errors in proportion.", "The states at the Fermi level are averaged over about 0.1 eV.", "A label such as Ge1 counts that element's sites, in the structure's order.", "The formation energy is relative to hcp Y (ferromagnetic in r²SCAN, unlike the real metal; the moments lower that metal by about 40 meV per Y atom), hcp Mg, fcc Al and diamond Ge.", "Our list of phases has no other structure of this formula, so none was compared.", "The relaxed crystal is itself among the listed phases, one from the Materials Project."], "structure": {"cell": {"a": 4.263, "c": 6.914}, "sites": [["Y", "1a", 0, 0, 0], ["Mg", "1b", "1/3", "2/3", 0.3571], ["Al", "1c", "2/3", "1/3", 0.6202], ["Ge", "1b", "1/3", "2/3", 0.7494], ["Ge", "1c", "2/3", "1/3", 0.2396]], "relaxed_in": "r²SCAN", "before_relaxation": {"source": "a calculated one from the Materials Project", "space_group": "P3m1", "cell": {"a": 4.311, "c": 6.883}, "sites": [["Y", "1a", 0, 0, 0], ["Mg", "1b", "1/3", "2/3", 0.355], ["Al", "1c", "2/3", "1/3", 0.6238], ["Ge", "1b", "1/3", "2/3", 0.7534], ["Ge", "1c", "2/3", "1/3", 0.2385]]}}, "values": {"formation_energy_eV_per_atom": -0.58, "energy_above_hull_meV_per_atom": 0, "cohesive_energy_eV_per_atom": 4.02, "band_gap_eV": 0.0, "states_at_fermi_level_per_eV_per_atom": 0.13, "unenhanced_sommerfeld_coefficient_mJ_per_K2_per_mol_of_atoms": 0.3, "density_g_per_cm3": 4.36, "volume_Å3_per_atom": 21.76, "magnetic_order": "none", "dimensions_of_bonding": 3, "is_polar": true, "nearest_neighbours_Å": {"Mg–Ge": 2.59, "Al–Ge": 2.62, "Y–Ge": 2.97}, "neighbours": {"Y": "6 Ge (3 at 2.97 and 3 at 3.01 Å) and 3 Mg at 3.49 Å", "Mg": "4 Ge (3 at 2.59 and 1 at 2.71 Å), 3 Al at 3.06 Å and 3 Y at 3.49 Å", "Al": "4 Ge (3 at 2.62 and 1 at 2.63 Å) and 3 Mg at 3.06 Å", "Ge1": "3 Al at 2.62 Å, 1 Mg at 2.71 Å and 3 Y at 3.01 Å", "Ge2": "3 Mg at 2.59 Å, 1 Al at 2.63 Å and 3 Y at 2.97 Å"}, "shortest_distances_of_other_pairs_Å": {"Y–Al": 3.6}, "lowest_mixture_of_other_formulas": [{"formula": "Y3Al2Ge4", "space_group": "C2/m", "share_of_atoms": 0.45, "formation_energy_eV_per_atom": -0.73, "structure_is_from": "Alexandria"}, {"formula": "Mg2Ge", "space_group": "Fm-3m", "share_of_atoms": 0.3, "formation_energy_eV_per_atom": -0.351, "structure_is_from": "the Materials Project"}, {"formula": "YAl2Ge2", "space_group": "P-3m1", "share_of_atoms": 0.25, "formation_energy_eV_per_atom": -0.485, "structure_is_from": "the Materials Project"}], "energy_above_that_mixture_meV_per_atom": -24}, "notes_on_the_results": {"notes": ["No moments survive from a start with parallel spins.", "It has no gap, as the valence and conduction bands overlap, by at least 0.52 eV."]}, "run_times": {"relaxation_and_ground_state": ["r²SCAN single point, 4 runs (5 atoms): from 7 s (108 k-points, spin-polarised) to 14 s (972 k-points) on 4 vCPUs (AMD EPYC), summing to 38 s.", "r²SCAN relaxation (5 atoms, 450 k-points, 4 steps): 14 s on 4 vCPUs (AMD EPYC).", "r²SCAN single point with band energies, 2 runs (5 atoms, 450 k-points): 9 s (bands at 21 k-points) and 15 s (bands at 231 k-points) on 4 vCPUs (AMD EPYC).", "r²SCAN single point with band energies (5 atoms, 450 k-points, bands at 823 k-points): 12 s on 16 vCPUs (AMD EPYC).", "Together these used 8.3 vCPU-minutes."]}}